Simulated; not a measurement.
{"formula": "Ce3Si2", "space_group": "P4/mbm", "property": "electric field gradients and quadrupole couplings", "method": {"name": "r²SCAN", "program": "dft", "known_error": "In our tests on 74 crystals, none a known magnet or with a U, 83 quadrupole couplings lay typically 10% from the measured ones, but small ones can be far off, and in four salts with nearly degenerate d orbitals Fe's Mössbauer splittings were mostly 1.6 to 3 times too large."}, "notes": ["The gradients are for atoms at rest. Vzz is the tensor's principal value of largest size. A site's number counts its element's sites in the structure's order.", "Spin–orbit coupling is left out, which can move the gradients at and beside Ce. In our tests it moved some heavy elements' by next to nothing, and Bi's in Bi₂Se₃ by over half.", "The remaining notes are on the crystal's structure and ground state.", "r²SCAN leaves the 4f electron of trivalent Ce at the Fermi level, which can make an insulator a metal. A partly filled 4f shell has several states in r²SCAN, and a calculation can end in one that is up to 0.1 eV per atom above the lowest.", "r²SCAN can give a metal moments that are too large, or that the real one lacks, and can choose the wrong order."], "caution": "The crystal's structure or ground state is in some doubt; see the notes after the results.", "structure": {"cell": {"a": 7.793, "c": 4.241}, "sites": [["Ce", "2a", 0, 0, 0], ["Ce", "4h", 0.178, 0.678, 0.5], ["Si", "4g", 0.3893, 0.8893, 0]], "relaxed_in": "r²SCAN", "starting_structure": "a calculated one from the Materials Project"}, "values": {"sites": {"Ce1": {"Vzz_1e21_V_per_m2": null}, "Ce2": {"Vzz_1e21_V_per_m2": null}, "Si": {"Vzz_1e21_V_per_m2": 2.28, "asymmetry": 0.28, "Vzz_axis": "at right angles to c (towards a neighbouring Si)"}}}, "ground_state": {"method": "r²SCAN", "program": "dft", "energy_above_hull_meV_per_atom": 17, "magnetic_order": "ferrimagnetic", "kind_of_order_is_decided_in_this_method": false}, "notes_on_the_results": {"notes": ["In 10²¹ V/m², Vzz comes out as +17.9 (asymmetry 0.10) at Ce1 and +13.2 (asymmetry 0.33) at Ce2. That isn't given as a value, since the f shell may be partly filled, and this calculation can't be relied on for which of its orbitals are filled.", "By Löwdin's projections, Si's p orbital along the axis of Vzz holds 0.90 electrons, and the two across it 1.05 each on average. These counts move charge from anions to cations, so they compare only between sites with like neighbours, and to about 0.03 electron. In our tests an imbalance of under 0.2 electron followed the gradient poorly.", "The gradients are those of the magnetic state, whose order, uneven filling of the orbitals or slight distortion can give a site a gradient or an asymmetry that the structure's symmetry forbids. Where it makes a site's atoms differ, the largest is given. Vzz runs from +2.02 to +2.28 at Si, from +16.3 to +17.9 at Ce1 and from +8.4 to +13.2 at Ce2.", "The remaining notes are on the crystal's structure and ground state.", "The magnetic order is undecided, since the lowest states are too close to rank with confidence.", "In its magnetic order, a distortion strains the crystal by up to 0.3% and shifts atoms by up to 0.02 Å, which is averaged out in the structure that is given."]}, "run_times": {"this_property": ["r²SCAN single point with electric field gradients, 2 runs (20 atoms, spin-polarised): 9.6 min (192 k-points) and 14 min (352 k-points) on 16 vCPUs (AMD EPYC).", "r²SCAN single point (20 atoms, 192 k-points, spin-polarised): 7.3 min on 16 vCPUs (AMD EPYC).", "Together these used 8.3 vCPU-hours."]}}